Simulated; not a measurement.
{"formula": "Y6SnS5", "space_group": "C2/m", "property": "electric field gradients and quadrupole couplings", "method": {"name": "r²SCAN", "program": "dft", "known_error": "In our tests on 74 crystals, 83 quadrupole couplings of various elements lay typically 10% from the measured ones, and within 25% four times in five, though small ones can be far off."}, "notes": ["The gradients are for atoms at rest. Vzz is the tensor's principal value of largest size. A coupling is the size of eQVzz/h, for the isotope's tabulated quadrupole moment Q (Stone, IAEA, INDC(NDS)-0833, 2021). A site's number counts its element's sites in the structure's order.", "Spin–orbit coupling is left out, which can move the gradients at and beside Sn. In our tests it moved some heavy elements' by next to nothing, and Bi's in Bi₂Se₃ by over half."], "caution": "Some of these results are doubtful; see the notes after them.", "values": {"sites": {"Y1": {"Vzz_1e21_V_per_m2": -5.13, "asymmetry": 0.02}, "Y2": {"Vzz_1e21_V_per_m2": -5.11, "asymmetry": 0.05}, "Sn": {"Vzz_1e21_V_per_m2": null}, "S1": {"Vzz_1e21_V_per_m2": 1.59, "asymmetry": 0.5, "Vzz_axis": "along b", "isotope": "33S", "quadrupole_coupling_size_MHz": 2.67, "highest_NQR_line_MHz": 1.39}, "S2": {"Vzz_1e21_V_per_m2": 1.21, "asymmetry": 0.02, "Vzz_axis": "at 51° to its shortest bond (to Y)", "isotope": "33S", "quadrupole_coupling_size_MHz": 2.03, "highest_NQR_line_MHz": 1.01}, "S3": {"Vzz_1e21_V_per_m2": 1.07, "asymmetry": 0.7, "Vzz_axis": "along a", "isotope": "33S", "quadrupole_coupling_size_MHz": 1.8, "highest_NQR_line_MHz": 0.969}}}, "structure": {"cell": {"a": 6.935, "b": 12.001, "c": 6.934, "beta": 109.5}, "sites": [["Y", "4i", 0.2589, 0, 0.7418], ["Y", "8j", 0.2408, 0.328, 0.7408], ["Sn", "2a", 0, 0, 0], ["S", "2d", 0, 0.5, 0.5], ["S", "4g", 0, 0.3327, 0], ["S", "4h", 0, 0.1632, 0.5]], "relaxed_in": "r²SCAN", "starting_structure": "a calculated one from the Alexandria database"}, "ground_state": {"method": "r²SCAN", "program": "dft", "energy_above_hull_meV_per_atom": 41, "magnetic_order": "none"}, "notes_on_the_results": {"notes": ["In 10²¹ V/m², Vzz comes out as +0.8 (asymmetry 0.29) at Sn. That isn't given as a value, since it changes much with the k-points.", "By Löwdin's projections, S1's p orbital along the axis of Vzz holds 1.57 electrons, and the two across it 1.58 each on average; S2's p orbital along the axis of Vzz holds 1.58 electrons, and the two across it 1.59 each on average; S3's p orbital along the axis of Vzz holds 1.57 electrons, and the two across it 1.58 each on average. These counts move charge from anions to cations, so they compare only between sites with like neighbours, and to about 0.03 electron. In our tests an imbalance of under 0.2 electron followed the gradient poorly.", "At Y1 and Y2, a coarser mesh of k-points may change the gradient by up to a quarter, or by 0.04 × 10²¹ V/m² where it is small."]}, "run_times": {"this_property": ["r²SCAN single point with electric field gradients, 2 runs (12 atoms): 8 s (288 k-points) and 12 s (9×9×9 k-mesh) on 16 vCPUs (AMD EPYC).", "r²SCAN single point (12 atoms, 288 k-points): 13 s on 16 vCPUs (AMD EPYC).", "Together these used 8.8 vCPU-minutes."]}}